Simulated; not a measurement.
{"formula": "Zn2Al5", "space_group": "C2/c", "property": "Bader charges", "method": {"name": "r²SCAN, with Bader's analysis of the density", "program": "our DFT code", "known_error": "In our tests on over 100 crystals, our DFT code's and VASP's mean charges of an element differed by 0.01 e in the median, and by about 0.3 e at most, in perchlorates, where our DFT code's match a calculation with all the electrons."}, "notes": ["Sites are numbered by element in the order of the structure's list, and are given only where an element's atoms differ by 0.05 e or more.", "A Bader charge is not an oxidation state: in a salt it's usually smaller, and in an alloy it also counts how the atoms share the space.", "Our own script averages the atoms' charges, and gives any maximum of the density on a bond between two like atoms of a non-metal or metalloid to those atoms.", "Electrons between the atoms, as in an electride, count as an atom's unless the density has a maximum there."], "structure": {"cell": {"a": 11.098, "b": 4.766, "c": 8.456, "beta": 92.82}, "sites": [["Zn", "8f", 0.0698, 0.1227, 0.3916], ["Al", "4e", 0, 0.6192, 0.25], ["Al", "8f", 0.1396, 0.3679, 0.0309], ["Al", "8f", 0.2154, 0.1351, 0.6793]], "relaxed_in": "r²SCAN", "starting_structure": "a calculated one from the Alexandria database"}, "values": {"mean_charges_e": {"Zn": -0.53, "Al": 0.21}, "charges_of_unlike_sites_e": {"Al1": 0.24, "Al2": 0.24, "Al3": 0.18}, "mean_basin_volumes_Å3": {"Zn": 17.3, "Al": 15.4}}, "ground_state": {"method": "r²SCAN", "program": "our DFT code", "energy_above_hull_meV_per_atom": 81, "magnetic_order": "none"}, "run_times": {"this_property": ["Our DFT code, r²SCAN single point with Bader charges (14 atoms, 432 k-points): 16 s on 16 vCPUs (AMD EPYC)."]}}